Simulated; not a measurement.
{"formula": "IrPd2Pt9", "space_group": "P4/mmm", "property": "electric field gradients and quadrupole couplings", "method": {"name": "r²SCAN", "program": "our DFT code", "known_error": "These runs use's own PAW data, which differ from the ground state's."}, "notes": ["The gradients are for atoms at rest. Vzz is the tensor's principal value of largest size. A coupling is the size of eQVzz/h, for the isotope's tabulated quadrupole moment Q (Stone, IAEA, INDC(NDS)-0833, 2021). A site's number counts its element's sites in the structure's order.", "Spin–orbit coupling is left out, which can move the gradients at and beside Ir and Pt. In our tests it moved some heavy elements' by next to nothing, and Bi's in Bi₂Se₃ by over half.", "At Pd, Pt1, Pt2, Pt3 and Pt4, a coarser mesh of k-points may change the gradient by up to a quarter, or by 0.04 × 10²¹ V/m² where it is small."], "caution": "Some of these results are doubtful; see the notes after them.", "structure": {"cell": {"a": 3.927, "c": 11.758}, "sites": [["Ir", "1a", 0, 0, 0], ["Pd", "2g", 0, 0, 0.3302], ["Pt", "1c", 0.5, 0.5, 0], ["Pt", "2e", 0, 0.5, 0.5], ["Pt", "2h", 0.5, 0.5, 0.3341], ["Pt", "4i", 0, 0.5, 0.1641]], "relaxed_in": "r²SCAN", "starting_structure": "a calculated one from the Alexandria database"}, "values": {"sites": {"Ir": {"Vzz_1e21_V_per_m2": 2.25, "asymmetry": 0.0, "Vzz_axis": "along c", "isotope": "191Ir", "quadrupole_coupling_size_MHz": 44.5, "highest_NQR_line_MHz": 22.2}, "Pd": {"Vzz_1e21_V_per_m2": -0.48, "asymmetry": 0.0, "isotope": "105Pd", "quadrupole_coupling_size_MHz": 7.66, "highest_NQR_line_MHz": 2.3}, "Pt1": {"Vzz_1e21_V_per_m2": -2.92, "asymmetry": 0.0}, "Pt2": {"Vzz_1e21_V_per_m2": 2.78, "asymmetry": 0.02}, "Pt3": {"Vzz_1e21_V_per_m2": 1.83, "asymmetry": 0.0}, "Pt4": {"Vzz_1e21_V_per_m2": -1.05, "asymmetry": 0.69}}}, "ground_state": {"method": "r²SCAN", "program": "our DFT code", "energy_above_hull_meV_per_atom": 28, "magnetic_order": "none"}, "notes_on_the_results": {"notes": ["At Ir, a coarser mesh of k-points changes the gradient by 16%.", "By Löwdin's projections in our DFT code, Ir's d orbitals hold 7.89 electrons, and dxy + dx²−y² − (dxz + dyz)/2 − dz² is +0.05, with z along the axis of Vzz. These counts move charge from anions to cations, so they compare only between sites with like neighbours, and to about 0.03 electron. A positive imbalance makes Vzz more positive, but uneven p orbitals, which aren't counted, often outweigh it.", "The gradient at Pd, Pt1, Pt2, Pt3 and Pt4 is what is left of large parts that cancel. In our repeats of gradients over 0.3 × 10²¹ V/m² that passed our other checks, our DFT code's and VASP's sizes differed by over a quarter at 3 of 36 sites of Pd.", "The gradient at Ir is less sure than the known error says.", "We haven't compared a gradient at Pt1, Pt2, Pt3 and Pt4 with measurement, so the known error doesn't cover it."]}, "run_times": {"this_property": ["Our DFT code, r²SCAN single point with electric field gradients (12 atoms, 1,014 k-points): 97 s on 4 vCPUs (Intel Xeon).", "Our DFT code, r²SCAN single point with electric field gradients on a coarser k-mesh as a check (12 atoms, 486 k-points): 27 s on 4 vCPUs (Intel Xeon).", "Our DFT code, r²SCAN single point (12 atoms, 486 k-points): 55 s on 4 vCPUs (Intel Xeon).", "Together these used 12 vCPU-minutes."]}}